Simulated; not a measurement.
{"series": "A film of a polar (Pca2₁) fluorite-type crystal (001), 8 cation planes thick, at the polar bulk's lattice, between Pt(111) electrodes", "what_changes": "the film", "about": "These values are gathered from the members' own records, and the series may have further members that aren't given here. A pair of members is compared in the methods that have both. The methods disagree on it if two put it in opposite orders, each by more than any stated margin, and it's otherwise too close to tell if one is within that margin. Signs are counted likewise. A percentage is null where the mean size is within the margin. Agreement between methods doesn't show that they're right.", "quantities": [{"quantity": "the electron barrier at the top electrode, with the polarisation pointing towards it, with HSE06's band edges, in eV", "methods_and_checks": ["Each is a shorted, periodic stack at 0 K, relaxed in r²SCAN+rVV10 in VASP from one domain, with interfaces that the learned potential PET-MAD proposed. The other methods are single points on that structure. The electrodes are strained onto the film, by amounts and in cells that can differ between members. An alloy is one ordered arrangement. A stack with an electrode of pure Fe, Co or Ni has collinear spin, and any other has no spin, even if it's magnetic. A barrier is the distance from the Fermi level to the film's band edge, extrapolated to its outermost cations along the straight line of the electrostatic potential at its middle's atoms, whose slope is the field. In a polar (001) fluorite that line is fitted with a tail from each face, which falls to 31% a plane, so its field is the one that the middle would have without the faces' distortions. The values with HSE06's edges are r²SCAN+rVV10's, moved by HSE06's shift of the edge in the film's bulk, so for one bulk their changes are r²SCAN+rVV10's own. These ideal interfaces miss our marks against measured ones, which are rough, oxidised and full of defects. Our 52 barriers with HSE06's edges are a mean of 0.6 eV (28%) off, counting three that we couldn't calculate as wholly wrong, and their changes between electrodes 0.47 eV (94%), with 71% of signs right. In GaN the Fermi level always came out too near the valence band, by up to 1.2 eV. In our own tests, HSE06 in the whole stack differed from its edges alone by a mean of 0.15 eV, and by up to 0.7 (25%). An electrode twice as thick moved two stacks' barriers by up to 0.07 eV (3%), and Quantum ESPRESSO matched VASP's PBEsol barriers to a mean of 0.01 eV (under 1%). Faces of nearly the same energy can have very different barriers, and the search can miss a lower one. Between HfO₂, Hf₀.₅Zr₀.₅O₂ and ZrO₂ on one electrode, beyond the usual shift between those films, 30% of the barriers differed by over 0.25 eV (14% of their mean), and the worst by 2.5 eV, which can reverse the change on switching. So such a difference may come from the face that was found, and not from the film or electrode."], "members": [{"member": "HfO₂", "note": "Its cell has 26 Å², with an electrode strained by up to 6%. It has doubts on a distorted electrode.", "HSE06's edges on r²SCAN+rVV10's line-up": 3.95}, {"member": "Hf₀.₅Zr₀.₅O₂", "note": "Its cell has 26 Å², with an electrode strained by up to 6%. It has doubts on a distorted electrode.", "HSE06's edges on r²SCAN+rVV10's line-up": 3.51}, {"member": "ZrO₂", "note": "Its cell has 27 Å², with an electrode strained by up to 5%. It has doubts on a distorted electrode.", "HSE06's edges on r²SCAN+rVV10's line-up": 3.32}]}, {"quantity": "the electron barrier at the top electrode, with the polarisation pointing towards it, in eV", "methods_and_checks": ["Each is a shorted, periodic stack at 0 K, relaxed in r²SCAN+rVV10 in VASP from one domain, with interfaces that the learned potential PET-MAD proposed. The other methods are single points on that structure. The electrodes are strained onto the film, by amounts and in cells that can differ between members. An alloy is one ordered arrangement. A stack with an electrode of pure Fe, Co or Ni has collinear spin, and any other has no spin, even if it's magnetic. A barrier is the distance from the Fermi level to the film's band edge, extrapolated to its outermost cations along the straight line of the electrostatic potential at its middle's atoms, whose slope is the field. In a polar (001) fluorite that line is fitted with a tail from each face, which falls to 31% a plane, so its field is the one that the middle would have without the faces' distortions. These ideal interfaces miss our marks against measured ones, which are rough, oxidised and full of defects. Our 52 barriers with HSE06's edges are a mean of 0.6 eV (28%) off, counting three that we couldn't calculate as wholly wrong, and their changes between electrodes 0.47 eV (94%), with 71% of signs right. In GaN the Fermi level always came out too near the valence band, by up to 1.2 eV. In our own tests, HSE06 in the whole stack differed from its edges alone by a mean of 0.15 eV, and by up to 0.7 (25%). An electrode twice as thick moved two stacks' barriers by up to 0.07 eV (3%), and Quantum ESPRESSO matched VASP's PBEsol barriers to a mean of 0.01 eV (under 1%). Faces of nearly the same energy can have very different barriers, and the search can miss a lower one. Between HfO₂, Hf₀.₅Zr₀.₅O₂ and ZrO₂ on one electrode, beyond the usual shift between those films, 30% of the barriers differed by over 0.25 eV (14% of their mean), and the worst by 2.5 eV, which can reverse the change on switching. So such a difference may come from the face that was found, and not from the film or electrode."], "members": [{"member": "HfO₂", "note": "Its cell has 26 Å², with an electrode strained by up to 6%. It has doubts on a distorted electrode.", "r²SCAN+rVV10": 3.53, "PBEsol": 3.15, "LDA": 3.07, "RPBE": 3.29, "TASK": 4.16}, {"member": "Hf₀.₅Zr₀.₅O₂", "note": "Its cell has 26 Å², with an electrode strained by up to 6%. It has doubts on a distorted electrode.", "r²SCAN+rVV10": 3.09, "PBEsol": 2.75, "LDA": 2.69, "RPBE": 2.81, "TASK": 3.57}, {"member": "ZrO₂", "note": "Its cell has 27 Å², with an electrode strained by up to 5%. It has doubts on a distorted electrode.", "r²SCAN+rVV10": 2.91, "PBEsol": 2.58, "LDA": 2.53, "RPBE": 2.62, "TASK": 3.36}], "agreement": {"margin": 0.05, "all methods": {"on_each_member's_sign": {"agree": 3, "disagree": 0}, "on_each_pair's_order": {"agree": 3, "disagree": 0}}, "PBEsol against r²SCAN+rVV10": {"on_each_member's_sign": {"agree": 3, "disagree": 0}, "on_each_pair's_order": {"agree": 3, "disagree": 0}, "mean_difference": -0.35, "mean_absolute_difference_as_percent_of_the_mean_size": 11.0, "mean_absolute_difference_in_changes_between_members_as_percent_of_their_mean_size": 8.1}, "LDA against r²SCAN+rVV10": {"on_each_member's_sign": {"agree": 3, "disagree": 0}, "on_each_pair's_order": {"agree": 3, "disagree": 0}, "mean_difference": -0.413, "mean_absolute_difference_as_percent_of_the_mean_size": 13.0, "mean_absolute_difference_in_changes_between_members_as_percent_of_their_mean_size": 12.9}, "RPBE against r²SCAN+rVV10": {"on_each_member's_sign": {"agree": 3, "disagree": 0}, "on_each_pair's_order": {"agree": 3, "disagree": 0}, "mean_difference": -0.27, "mean_absolute_difference_as_percent_of_the_mean_size": 8.5, "mean_absolute_difference_in_changes_between_members_as_percent_of_their_mean_size": 8.1}, "TASK against r²SCAN+rVV10": {"on_each_member's_sign": {"agree": 3, "disagree": 0}, "on_each_pair's_order": {"agree": 3, "disagree": 0}, "mean_difference": 0.52, "mean_absolute_difference_as_percent_of_the_mean_size": 16.4, "mean_absolute_difference_in_changes_between_members_as_percent_of_their_mean_size": 29.0}}}, {"quantity": "the electron barrier at the top electrode, with the polarisation pointing away from it, with HSE06's band edges, in eV", "methods_and_checks": ["Each is a shorted, periodic stack at 0 K, relaxed in r²SCAN+rVV10 in VASP from one domain, with interfaces that the learned potential PET-MAD proposed. The other methods are single points on that structure. The electrodes are strained onto the film, by amounts and in cells that can differ between members. An alloy is one ordered arrangement. A stack with an electrode of pure Fe, Co or Ni has collinear spin, and any other has no spin, even if it's magnetic. A barrier is the distance from the Fermi level to the film's band edge, extrapolated to its outermost cations along the straight line of the electrostatic potential at its middle's atoms, whose slope is the field. In a polar (001) fluorite that line is fitted with a tail from each face, which falls to 31% a plane, so its field is the one that the middle would have without the faces' distortions. The values with HSE06's edges are r²SCAN+rVV10's, moved by HSE06's shift of the edge in the film's bulk, so for one bulk their changes are r²SCAN+rVV10's own. These ideal interfaces miss our marks against measured ones, which are rough, oxidised and full of defects. Our 52 barriers with HSE06's edges are a mean of 0.6 eV (28%) off, counting three that we couldn't calculate as wholly wrong, and their changes between electrodes 0.47 eV (94%), with 71% of signs right. In GaN the Fermi level always came out too near the valence band, by up to 1.2 eV. In our own tests, HSE06 in the whole stack differed from its edges alone by a mean of 0.15 eV, and by up to 0.7 (25%). An electrode twice as thick moved two stacks' barriers by up to 0.07 eV (3%), and Quantum ESPRESSO matched VASP's PBEsol barriers to a mean of 0.01 eV (under 1%). Faces of nearly the same energy can have very different barriers, and the search can miss a lower one. Between HfO₂, Hf₀.₅Zr₀.₅O₂ and ZrO₂ on one electrode, beyond the usual shift between those films, 30% of the barriers differed by over 0.25 eV (14% of their mean), and the worst by 2.5 eV, which can reverse the change on switching. So such a difference may come from the face that was found, and not from the film or electrode."], "members": [{"member": "HfO₂", "note": "Its cell has 26 Å², with an electrode strained by up to 6%. It has doubts on a distorted electrode.", "HSE06's edges on r²SCAN+rVV10's line-up": 3.41}, {"member": "Hf₀.₅Zr₀.₅O₂", "note": "Its cell has 26 Å², with an electrode strained by up to 6%. It has doubts on a distorted electrode.", "HSE06's edges on r²SCAN+rVV10's line-up": 3.12}, {"member": "ZrO₂", "note": "Its cell has 27 Å², with an electrode strained by up to 5%. It has doubts on a distorted electrode.", "HSE06's edges on r²SCAN+rVV10's line-up": 2.91}]}, {"quantity": "the electron barrier at the top electrode, with the polarisation pointing away from it, in eV", "methods_and_checks": ["Each is a shorted, periodic stack at 0 K, relaxed in r²SCAN+rVV10 in VASP from one domain, with interfaces that the learned potential PET-MAD proposed. The other methods are single points on that structure. The electrodes are strained onto the film, by amounts and in cells that can differ between members. An alloy is one ordered arrangement. A stack with an electrode of pure Fe, Co or Ni has collinear spin, and any other has no spin, even if it's magnetic. A barrier is the distance from the Fermi level to the film's band edge, extrapolated to its outermost cations along the straight line of the electrostatic potential at its middle's atoms, whose slope is the field. In a polar (001) fluorite that line is fitted with a tail from each face, which falls to 31% a plane, so its field is the one that the middle would have without the faces' distortions. These ideal interfaces miss our marks against measured ones, which are rough, oxidised and full of defects. Our 52 barriers with HSE06's edges are a mean of 0.6 eV (28%) off, counting three that we couldn't calculate as wholly wrong, and their changes between electrodes 0.47 eV (94%), with 71% of signs right. In GaN the Fermi level always came out too near the valence band, by up to 1.2 eV. In our own tests, HSE06 in the whole stack differed from its edges alone by a mean of 0.15 eV, and by up to 0.7 (25%). An electrode twice as thick moved two stacks' barriers by up to 0.07 eV (3%), and Quantum ESPRESSO matched VASP's PBEsol barriers to a mean of 0.01 eV (under 1%). Faces of nearly the same energy can have very different barriers, and the search can miss a lower one. Between HfO₂, Hf₀.₅Zr₀.₅O₂ and ZrO₂ on one electrode, beyond the usual shift between those films, 30% of the barriers differed by over 0.25 eV (14% of their mean), and the worst by 2.5 eV, which can reverse the change on switching. So such a difference may come from the face that was found, and not from the film or electrode."], "members": [{"member": "HfO₂", "note": "Its cell has 26 Å², with an electrode strained by up to 6%. It has doubts on a distorted electrode.", "r²SCAN+rVV10": 2.99, "PBEsol": 2.62, "LDA": 2.55, "RPBE": 2.75, "TASK": 3.59}, {"member": "Hf₀.₅Zr₀.₅O₂", "note": "Its cell has 26 Å², with an electrode strained by up to 6%. It has doubts on a distorted electrode.", "r²SCAN+rVV10": 2.7, "PBEsol": 2.35, "LDA": 2.31, "RPBE": 2.41, "TASK": 3.15}, {"member": "ZrO₂", "note": "Its cell has 27 Å², with an electrode strained by up to 5%. It has doubts on a distorted electrode.", "r²SCAN+rVV10": 2.5, "PBEsol": 2.17, "LDA": 2.13, "RPBE": 2.21, "TASK": 2.93}], "agreement": {"margin": 0.05, "all methods": {"on_each_member's_sign": {"agree": 3, "disagree": 0}, "on_each_pair's_order": {"agree": 3, "disagree": 0}}, "PBEsol against r²SCAN+rVV10": {"on_each_member's_sign": {"agree": 3, "disagree": 0}, "on_each_pair's_order": {"agree": 3, "disagree": 0}, "mean_difference": -0.35, "mean_absolute_difference_as_percent_of_the_mean_size": 12.8, "mean_absolute_difference_in_changes_between_members_as_percent_of_their_mean_size": 8.2}, "LDA against r²SCAN+rVV10": {"on_each_member's_sign": {"agree": 3, "disagree": 0}, "on_each_pair's_order": {"agree": 3, "disagree": 0}, "mean_difference": -0.4, "mean_absolute_difference_as_percent_of_the_mean_size": 14.7, "mean_absolute_difference_in_changes_between_members_as_percent_of_their_mean_size": 14.3}, "RPBE against r²SCAN+rVV10": {"on_each_member's_sign": {"agree": 3, "disagree": 0}, "on_each_pair's_order": {"agree": 3, "disagree": 0}, "mean_difference": -0.273, "mean_absolute_difference_as_percent_of_the_mean_size": 10.0, "mean_absolute_difference_in_changes_between_members_as_percent_of_their_mean_size": 10.2}, "TASK against r²SCAN+rVV10": {"on_each_member's_sign": {"agree": 3, "disagree": 0}, "on_each_pair's_order": {"agree": 3, "disagree": 0}, "mean_difference": 0.493, "mean_absolute_difference_as_percent_of_the_mean_size": 18.1, "mean_absolute_difference_in_changes_between_members_as_percent_of_their_mean_size": 34.7}}}, {"quantity": "the upward polarisation in the film's middle, as a share of the bulk's at the same strain, after relaxing from the upward state", "methods_and_checks": ["Each is a shorted, periodic stack at 0 K, relaxed in r²SCAN+rVV10 in VASP from one domain, with interfaces that the learned potential PET-MAD proposed. The other methods are single points on that structure. The electrodes are strained onto the film, by amounts and in cells that can differ between members. An alloy is one ordered arrangement. A stack with an electrode of pure Fe, Co or Ni has collinear spin, and any other has no spin, even if it's magnetic. The barriers' changes on switching also miss our mark. Eight are a mean of 0.7 eV (130%) from measured ones, which is worse than guessing no change. SrRuO₃'s screening length on BaTiO₃ is 2.1 and 3.4 times two measured ones. An electrode twice as thick moved two stacks' changes by 0.05 eV (14 and 10%). Faces of nearly the same energy can have very different barriers, and the search can miss a lower one. Between HfO₂, Hf₀.₅Zr₀.₅O₂ and ZrO₂ on one electrode, beyond the usual shift between those films, 30% of the barriers differed by over 0.25 eV (14% of their mean), and the worst by 2.5 eV, which can reverse the change on switching. So such a difference may come from the face that was found, and not from the film or electrode."], "members": [{"member": "HfO₂", "note": "Its cell has 26 Å², with an electrode strained by up to 6%. It has doubts on a distorted electrode.", "r²SCAN+rVV10": 1.08}, {"member": "Hf₀.₅Zr₀.₅O₂", "note": "Its cell has 26 Å², with an electrode strained by up to 6%. It has doubts on a distorted electrode.", "r²SCAN+rVV10": 1.07}, {"member": "ZrO₂", "note": "Its cell has 27 Å², with an electrode strained by up to 5%. It has doubts on a distorted electrode.", "r²SCAN+rVV10": 1.08}]}, {"quantity": "the top electrode's electron barrier with the polarisation pointing away from it, less that with it pointing towards it, in eV", "methods_and_checks": ["Each is a shorted, periodic stack at 0 K, relaxed in r²SCAN+rVV10 in VASP from one domain, with interfaces that the learned potential PET-MAD proposed. The other methods are single points on that structure. The electrodes are strained onto the film, by amounts and in cells that can differ between members. An alloy is one ordered arrangement. A stack with an electrode of pure Fe, Co or Ni has collinear spin, and any other has no spin, even if it's magnetic. A barrier is the distance from the Fermi level to the film's band edge, extrapolated to its outermost cations along the straight line of the electrostatic potential at its middle's atoms, whose slope is the field. In a polar (001) fluorite that line is fitted with a tail from each face, which falls to 31% a plane, so its field is the one that the middle would have without the faces' distortions. A cubic electrode on a perovskite starts from one registry in both polarities, and otherwise each polarity has its own lowest interfaces. A change in their bonding can outweigh the imperfect screening, and reverse the sign. The barriers' changes on switching also miss our mark. Eight are a mean of 0.7 eV (130%) from measured ones, which is worse than guessing no change. SrRuO₃'s screening length on BaTiO₃ is 2.1 and 3.4 times two measured ones. An electrode twice as thick moved two stacks' changes by 0.05 eV (14 and 10%). Faces of nearly the same energy can have very different barriers, and the search can miss a lower one. Between HfO₂, Hf₀.₅Zr₀.₅O₂ and ZrO₂ on one electrode, beyond the usual shift between those films, 30% of the barriers differed by over 0.25 eV (14% of their mean), and the worst by 2.5 eV, which can reverse the change on switching. So such a difference may come from the face that was found, and not from the film or electrode."], "members": [{"member": "HfO₂", "note": "Its cell has 26 Å², with an electrode strained by up to 6%. It has doubts on a distorted electrode.", "r²SCAN+rVV10": -0.54, "PBEsol": -0.53, "LDA": -0.52, "RPBE": -0.54, "TASK": -0.57}, {"member": "Hf₀.₅Zr₀.₅O₂", "note": "Its cell has 26 Å², with an electrode strained by up to 6%. It has doubts on a distorted electrode.", "r²SCAN+rVV10": -0.4, "PBEsol": -0.39, "LDA": -0.39, "RPBE": -0.4, "TASK": -0.42}, {"member": "ZrO₂", "note": "Its cell has 27 Å², with an electrode strained by up to 5%. It has doubts on a distorted electrode.", "r²SCAN+rVV10": -0.41, "PBEsol": -0.41, "LDA": -0.4, "RPBE": -0.41, "TASK": -0.43}], "agreement": {"margin": 0.05, "all methods": {"on_each_member's_sign": {"agree": 3, "disagree": 0}, "on_each_pair's_order": {"agree": 2, "disagree": 0, "too_close_to_tell": 1}}, "PBEsol against r²SCAN+rVV10": {"on_each_member's_sign": {"agree": 3, "disagree": 0}, "on_each_pair's_order": {"agree": 2, "disagree": 0, "too_close_to_tell": 1}, "mean_difference": 0.00667, "mean_absolute_difference_as_percent_of_the_mean_size": 1.5, "mean_absolute_difference_in_changes_between_members_as_percent_of_their_mean_size": 7.1}, "LDA against r²SCAN+rVV10": {"on_each_member's_sign": {"agree": 3, "disagree": 0}, "on_each_pair's_order": {"agree": 2, "disagree": 0, "too_close_to_tell": 1}, "mean_difference": 0.0133, "mean_absolute_difference_as_percent_of_the_mean_size": 3.0, "mean_absolute_difference_in_changes_between_members_as_percent_of_their_mean_size": 7.1}, "RPBE against r²SCAN+rVV10": {"on_each_member's_sign": {"agree": 3, "disagree": 0}, "on_each_pair's_order": {"agree": 2, "disagree": 0, "too_close_to_tell": 1}, "mean_difference": 0.0, "mean_absolute_difference_as_percent_of_the_mean_size": 0.0, "mean_absolute_difference_in_changes_between_members_as_percent_of_their_mean_size": 0.0}, "TASK against r²SCAN+rVV10": {"on_each_member's_sign": {"agree": 3, "disagree": 0}, "on_each_pair's_order": {"agree": 2, "disagree": 0, "too_close_to_tell": 1}, "mean_difference": -0.0233, "mean_absolute_difference_as_percent_of_the_mean_size": 5.2, "mean_absolute_difference_in_changes_between_members_as_percent_of_their_mean_size": 7.1}}}, {"quantity": "the top electrode's effective screening length, in Å", "methods_and_checks": ["Each is a shorted, periodic stack at 0 K, relaxed in r²SCAN+rVV10 in VASP from one domain, with interfaces that the learned potential PET-MAD proposed. The other methods are single points on that structure. The electrodes are strained onto the film, by amounts and in cells that can differ between members. An alloy is one ordered arrangement. A stack with an electrode of pure Fe, Co or Ni has collinear spin, and any other has no spin, even if it's magnetic. A barrier is the distance from the Fermi level to the film's band edge, extrapolated to its outermost cations along the straight line of the electrostatic potential at its middle's atoms, whose slope is the field. In a polar (001) fluorite that line is fitted with a tail from each face, which falls to 31% a plane, so its field is the one that the middle would have without the faces' distortions. The effective screening length is ε₀ times the barrier's change on switching, over the displacement field's. A cubic electrode on a perovskite starts from one registry in both polarities, and otherwise each polarity has its own lowest interfaces. A change in their bonding can outweigh the imperfect screening, and reverse the sign. The barriers' changes on switching also miss our mark. Eight are a mean of 0.7 eV (130%) from measured ones, which is worse than guessing no change. SrRuO₃'s screening length on BaTiO₃ is 2.1 and 3.4 times two measured ones. An electrode twice as thick moved two stacks' changes by 0.05 eV (14 and 10%). Faces of nearly the same energy can have very different barriers, and the search can miss a lower one. Between HfO₂, Hf₀.₅Zr₀.₅O₂ and ZrO₂ on one electrode, beyond the usual shift between those films, 30% of the barriers differed by over 0.25 eV (14% of their mean), and the worst by 2.5 eV, which can reverse the change on switching. So such a difference may come from the face that was found, and not from the film or electrode."], "members": [{"member": "HfO₂", "note": "Its cell has 26 Å², with an electrode strained by up to 6%. It has doubts on a distorted electrode.", "r²SCAN+rVV10": -0.04}, {"member": "Hf₀.₅Zr₀.₅O₂", "note": "Its cell has 26 Å², with an electrode strained by up to 6%. It has doubts on a distorted electrode.", "r²SCAN+rVV10": -0.029}, {"member": "ZrO₂", "note": "Its cell has 27 Å², with an electrode strained by up to 5%. It has doubts on a distorted electrode.", "r²SCAN+rVV10": -0.03}]}, {"quantity": "the field along the polarisation, in MV/cm", "methods_and_checks": ["Each is a shorted, periodic stack at 0 K, relaxed in r²SCAN+rVV10 in VASP from one domain, with interfaces that the learned potential PET-MAD proposed. The other methods are single points on that structure. The electrodes are strained onto the film, by amounts and in cells that can differ between members. An alloy is one ordered arrangement. A stack with an electrode of pure Fe, Co or Ni has collinear spin, and any other has no spin, even if it's magnetic. A barrier is the distance from the Fermi level to the film's band edge, extrapolated to its outermost cations along the straight line of the electrostatic potential at its middle's atoms, whose slope is the field. In a polar (001) fluorite that line is fitted with a tail from each face, which falls to 31% a plane, so its field is the one that the middle would have without the faces' distortions. A cubic electrode on a perovskite starts from one registry in both polarities, and otherwise each polarity has its own lowest interfaces. A change in their bonding can outweigh the imperfect screening, and reverse the sign. The barriers' changes on switching also miss our mark. Eight are a mean of 0.7 eV (130%) from measured ones, which is worse than guessing no change. SrRuO₃'s screening length on BaTiO₃ is 2.1 and 3.4 times two measured ones. An electrode twice as thick moved two stacks' changes by 0.05 eV (14 and 10%). Faces of nearly the same energy can have very different barriers, and the search can miss a lower one. Between HfO₂, Hf₀.₅Zr₀.₅O₂ and ZrO₂ on one electrode, beyond the usual shift between those films, 30% of the barriers differed by over 0.25 eV (14% of their mean), and the worst by 2.5 eV, which can reverse the change on switching. So such a difference may come from the face that was found, and not from the film or electrode."], "members": [{"member": "HfO₂", "note": "Its cell has 26 Å², with an electrode strained by up to 6%. It has doubts on a distorted electrode.", "r²SCAN+rVV10": 3.1, "PBEsol": 3.05, "LDA": 2.95, "RPBE": 3.08, "TASK": 3.26}, {"member": "Hf₀.₅Zr₀.₅O₂", "note": "Its cell has 26 Å², with an electrode strained by up to 6%. It has doubts on a distorted electrode.", "r²SCAN+rVV10": 2.26, "PBEsol": 2.24, "LDA": 2.21, "RPBE": 2.29, "TASK": 2.39}, {"member": "ZrO₂", "note": "Its cell has 27 Å², with an electrode strained by up to 5%. It has doubts on a distorted electrode.", "r²SCAN+rVV10": 2.32, "PBEsol": 2.32, "LDA": 2.28, "RPBE": 2.34, "TASK": 2.43}], "agreement": {"margin": 0.3, "all methods": {"on_each_member's_sign": {"agree": 3, "disagree": 0}, "on_each_pair's_order": {"agree": 2, "disagree": 0, "too_close_to_tell": 1}}, "PBEsol against r²SCAN+rVV10": {"on_each_member's_sign": {"agree": 3, "disagree": 0}, "on_each_pair's_order": {"agree": 2, "disagree": 0, "too_close_to_tell": 1}, "mean_difference": -0.0233, "mean_absolute_difference_as_percent_of_the_mean_size": 0.9, "mean_absolute_difference_in_changes_between_members_as_percent_of_their_mean_size": 6.0}, "LDA against r²SCAN+rVV10": {"on_each_member's_sign": {"agree": 3, "disagree": 0}, "on_each_pair's_order": {"agree": 2, "disagree": 0, "too_close_to_tell": 1}, "mean_difference": -0.08, "mean_absolute_difference_as_percent_of_the_mean_size": 3.1, "mean_absolute_difference_in_changes_between_members_as_percent_of_their_mean_size": 13.1}, "RPBE against r²SCAN+rVV10": {"on_each_member's_sign": {"agree": 3, "disagree": 0}, "on_each_pair's_order": {"agree": 2, "disagree": 0, "too_close_to_tell": 1}, "mean_difference": 0.01, "mean_absolute_difference_as_percent_of_the_mean_size": 0.9, "mean_absolute_difference_in_changes_between_members_as_percent_of_their_mean_size": 6.0}, "TASK against r²SCAN+rVV10": {"on_each_member's_sign": {"agree": 3, "disagree": 0}, "on_each_pair's_order": {"agree": 2, "disagree": 0, "too_close_to_tell": 1}, "mean_difference": 0.133, "mean_absolute_difference_as_percent_of_the_mean_size": 5.2, "mean_absolute_difference_in_changes_between_members_as_percent_of_their_mean_size": 6.0}}}, {"quantity": "the electron barrier with the polarisation pointing away from the electrode, where HSE06 was also run in the whole stack, in eV", "methods_and_checks": ["Each is a shorted, periodic stack at 0 K, relaxed in r²SCAN+rVV10 in VASP from one domain, with interfaces that the learned potential PET-MAD proposed. The other methods are single points on that structure. The electrodes are strained onto the film, by amounts and in cells that can differ between members. An alloy is one ordered arrangement. A stack with an electrode of pure Fe, Co or Ni has collinear spin, and any other has no spin, even if it's magnetic. A barrier is the distance from the Fermi level to the film's band edge, extrapolated to its outermost cations along the straight line of the electrostatic potential at its middle's atoms, whose slope is the field. In a polar (001) fluorite that line is fitted with a tail from each face, which falls to 31% a plane, so its field is the one that the middle would have without the faces' distortions. The values with HSE06's edges are r²SCAN+rVV10's, moved by HSE06's shift of the edge in the film's bulk, so for one bulk their changes are r²SCAN+rVV10's own. These ideal interfaces miss our marks against measured ones, which are rough, oxidised and full of defects. Our 52 barriers with HSE06's edges are a mean of 0.6 eV (28%) off, counting three that we couldn't calculate as wholly wrong, and their changes between electrodes 0.47 eV (94%), with 71% of signs right. In GaN the Fermi level always came out too near the valence band, by up to 1.2 eV. In our own tests, HSE06 in the whole stack differed from its edges alone by a mean of 0.15 eV, and by up to 0.7 (25%). An electrode twice as thick moved two stacks' barriers by up to 0.07 eV (3%), and Quantum ESPRESSO matched VASP's PBEsol barriers to a mean of 0.01 eV (under 1%). Faces of nearly the same energy can have very different barriers, and the search can miss a lower one. Between HfO₂, Hf₀.₅Zr₀.₅O₂ and ZrO₂ on one electrode, beyond the usual shift between those films, 30% of the barriers differed by over 0.25 eV (14% of their mean), and the worst by 2.5 eV, which can reverse the change on switching. So such a difference may come from the face that was found, and not from the film or electrode."], "members": [{"member": "HfO₂", "note": "Its cell has 26 Å², with an electrode strained by up to 6%. It has doubts on a distorted electrode.", "HSE06's edges on r²SCAN+rVV10's line-up": 3.41, "HSE06 in the whole stack": 3.53}, {"member": "Hf₀.₅Zr₀.₅O₂", "note": "Its cell has 26 Å², with an electrode strained by up to 6%. It has doubts on a distorted electrode.", "HSE06's edges on r²SCAN+rVV10's line-up": 3.12, "HSE06 in the whole stack": 3.24}, {"member": "ZrO₂", "note": "Its cell has 27 Å², with an electrode strained by up to 5%. It has doubts on a distorted electrode.", "HSE06's edges on r²SCAN+rVV10's line-up": 2.91, "HSE06 in the whole stack": 3.04}], "agreement": {"margin": 0.05, "HSE06 in the whole stack against HSE06's edges on r²SCAN+rVV10's line-up": {"on_each_member's_sign": {"agree": 3, "disagree": 0}, "on_each_pair's_order": {"agree": 3, "disagree": 0}, "mean_difference": 0.123, "mean_absolute_difference_as_percent_of_the_mean_size": 3.9, "mean_absolute_difference_in_changes_between_members_as_percent_of_their_mean_size": 2.0}}}, {"quantity": "the electron barrier with the polarisation pointing towards the electrode, where HSE06 was also run in the whole stack, in eV", "methods_and_checks": ["Each is a shorted, periodic stack at 0 K, relaxed in r²SCAN+rVV10 in VASP from one domain, with interfaces that the learned potential PET-MAD proposed. The other methods are single points on that structure. The electrodes are strained onto the film, by amounts and in cells that can differ between members. An alloy is one ordered arrangement. A stack with an electrode of pure Fe, Co or Ni has collinear spin, and any other has no spin, even if it's magnetic. A barrier is the distance from the Fermi level to the film's band edge, extrapolated to its outermost cations along the straight line of the electrostatic potential at its middle's atoms, whose slope is the field. In a polar (001) fluorite that line is fitted with a tail from each face, which falls to 31% a plane, so its field is the one that the middle would have without the faces' distortions. The values with HSE06's edges are r²SCAN+rVV10's, moved by HSE06's shift of the edge in the film's bulk, so for one bulk their changes are r²SCAN+rVV10's own. These ideal interfaces miss our marks against measured ones, which are rough, oxidised and full of defects. Our 52 barriers with HSE06's edges are a mean of 0.6 eV (28%) off, counting three that we couldn't calculate as wholly wrong, and their changes between electrodes 0.47 eV (94%), with 71% of signs right. In GaN the Fermi level always came out too near the valence band, by up to 1.2 eV. In our own tests, HSE06 in the whole stack differed from its edges alone by a mean of 0.15 eV, and by up to 0.7 (25%). An electrode twice as thick moved two stacks' barriers by up to 0.07 eV (3%), and Quantum ESPRESSO matched VASP's PBEsol barriers to a mean of 0.01 eV (under 1%). Faces of nearly the same energy can have very different barriers, and the search can miss a lower one. Between HfO₂, Hf₀.₅Zr₀.₅O₂ and ZrO₂ on one electrode, beyond the usual shift between those films, 30% of the barriers differed by over 0.25 eV (14% of their mean), and the worst by 2.5 eV, which can reverse the change on switching. So such a difference may come from the face that was found, and not from the film or electrode."], "members": [{"member": "HfO₂", "note": "Its cell has 26 Å², with an electrode strained by up to 6%. It has doubts on a distorted electrode.", "HSE06's edges on r²SCAN+rVV10's line-up": 3.95, "HSE06 in the whole stack": 4.01}, {"member": "Hf₀.₅Zr₀.₅O₂", "note": "Its cell has 26 Å², with an electrode strained by up to 6%. It has doubts on a distorted electrode.", "HSE06's edges on r²SCAN+rVV10's line-up": 3.51, "HSE06 in the whole stack": 3.62}, {"member": "ZrO₂", "note": "Its cell has 27 Å², with an electrode strained by up to 5%. It has doubts on a distorted electrode.", "HSE06's edges on r²SCAN+rVV10's line-up": 3.32, "HSE06 in the whole stack": 3.42}], "agreement": {"margin": 0.05, "HSE06 in the whole stack against HSE06's edges on r²SCAN+rVV10's line-up": {"on_each_member's_sign": {"agree": 3, "disagree": 0}, "on_each_pair's_order": {"agree": 3, "disagree": 0}, "mean_difference": 0.09, "mean_absolute_difference_as_percent_of_the_mean_size": 2.5, "mean_absolute_difference_in_changes_between_members_as_percent_of_their_mean_size": 7.9}}}]}